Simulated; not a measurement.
{"material": "amorphous Si₄₇Y₂₁Al₂₀Ge₁₂ oxide", "family": "silicate glasses and oxynitrides", "design": {"base": "Si", "second": "Al", "second_percent": 20, "third": "Ge", "third_percent": 12, "fourth": "Y", "fourth_percent": 21, "nitrogen": 0}, "nominal_atomic_percent": {"Al": 7.16, "Ge": 4.29, "O": 64.22, "Si": 16.82, "Y": 7.51}, "method": "One cell of this glass, which learned potentials quenched from the melt and DFT then relaxed. One cell's values scatter about the glass's. Springs kept the hot anions from pairing. So fast a quench leaves more disorder than a real glass has, and the composition may really crystallise or unmix. VASP then calculated the cells in r²SCAN+rVV10 at one k-point, without spin. A cell counts as relaxed if no force is over 0.15 eV/Å. A learned potential proposes how the ions follow a strain or a field, and directions in which it slides are pinned. That can leave one cell's modulus a fifth too high. The moduli are Voigt's averages, an upper bound. Neighbours are counted within 1.32 times the cation's usual distance to its three nearest anions, and their means are over the cations. The mean bond length averages each kind of bond's median. The formation energy is from the elements' crystals and molecules, whose runs had their own cutoff and k-meshes, with no correction. The electrons' responses are plain r²SCAN's. The spectrum is of independent electrons on a finer mesh, with the empty bands raised by HSE06's shift. Tauc's line is fitted where α is 30,000 to 200,000 per cm, and no gap is given where it ends well below the cells' lowest transitions. The index is at 633 nm, from ε∞ in a finite field, with that spectrum's dispersion.", "check_against_measurements": {"summary": "Against measurements on dense films and bulk glasses of oxides and oxynitrides, this method's mean error, and its root-mean-square error in a change, were: density 1% low and 5% (45 cases); Young's modulus 18% low and 21% (29 cases); index 1% high and 3% (34 cases); dielectric constant κ 3% low and 37% (76 cases); Tauc gap 13% low and 23% (31 cases, and 1 with no value). Over amorphous materials of all sorts, they were 1% high and 2% for 50 bond lengths, and 1% high and 13% for 53 coordination numbers. No formation energy or thermal conductivity was compared.", "properties": {"density": {"bar": "met", "least_change_taken_as_resolved": "12%"}, "Young's modulus": {"bar": "missed, with an error in a change of 21% (23% among films), against a bar of 11% and 64% for predicting no change", "least_change_taken_as_resolved": "26%"}, "refractive index": {"bar": "missed, with an error in a change of 4.1% among films, against a bar of 3.5% and 19% for predicting no change", "least_change_taken_as_resolved": "7%"}, "dielectric constant κ": {"bar": "missed, with an error in a change of 37% (45% among films), against a bar of 15% and 90% for predicting no change", "least_change_taken_as_resolved": "45%"}, "Tauc gap": {"bar": "missed, with an error in a change of 23%, against a bar of 9% and 39% for predicting no change", "least_change_taken_as_resolved": "26%"}, "mean bond length": {"bar": "missed, with an error in a change of 2.7% among films, against a bar of 2% and 22% for predicting no change", "least_change_taken_as_resolved": "4%"}, "mean coordination number": {"bar": "missed, with an error in a change of 13% (15% among films), against a bar of 10% and 69% for predicting no change", "least_change_taken_as_resolved": "17%"}}}, "atoms_in_the_cell": {"Al": 8, "Ge": 4, "O": 66, "Si": 17, "Y": 8}, "density_g_per_cm3": 3.347, "youngs_modulus_gpa": 86.102, "mean_coordination": 4.703, "mean_bond_length_angstrom": 1.89, "formation_energy_ev_per_atom": -3.055, "static_dielectric_constant": 7.397, "refractive_index": 1.657, "tauc_gap_ev": 5.885, "bulk_modulus_gpa": 62.627, "shear_modulus_gpa": 33.875, "electronic_dielectric_constant": 2.702, "hse06_gap_between_levels_at_gamma_ev": 4.829, "failures": [], "structure_from_the_learned_potential": {"cubic_cell_side_angstrom": 11.117, "positions_angstrom": {"Al": [[8.954, 2.042, 1.747], [1.835, 7.299, 3.043], [7.788, 0.655, 9.994], [7.422, 4.887, 2.825], [0.616, 4.705, 4.823], [2.571, 1.825, 8.969], [3.655, 3.154, 1.962], [7.028, 9.839, 4.439]], "Ge": [[3.757, 4.446, 10.264], [2.593, 8.807, 7.537], [6.657, 8.8, 9.938], [7.442, 6.689, 4.801]], "O": [[7.438, 10.801, 8.276], [2.489, 3.463, 9.455], [0.018, 6.13, 5.638], [0.915, 7.154, 1.535], [4.436, 3.595, 0.484], [11.079, 4.18, 3.287], [5.174, 0.46, 7.143], [1.469, 7.583, 8.007], [2.076, 5.857, 3.967], [5.712, 9.046, 1.595], [4.668, 6.157, 10.623], [3.541, 0.75, 9.904], [5.243, 9.8, 9.784], [6.195, 6.73, 6.242], [10.562, 2.624, 1.28], [9.048, 4.981, 6.668], [0.437, 7.534, 10.283], [6.11, 9.379, 6.273], [10.088, 6.813, 8.105], [6.941, 7.367, 10.92], [5.37, 2.551, 5.723], [8.558, 9.744, 3.472], [4.094, 4.259, 3.234], [8.616, 2.399, 6.126], [7.686, 11.038, 5.748], [6.459, 5.819, 1.665], [10.748, 8.765, 6.419], [7.808, 9.92, 10.581], [2.126, 3.63, 4.955], [10.112, 3.092, 8.359], [10.844, 10.631, 4.739], [6.893, 4.915, 4.575], [1.157, 8.507, 4.05], [0.833, 1.617, 3.405], [8.698, 7.356, 5.841], [10.647, 10.463, 1.992], [3.327, 7.771, 2.113], [7.837, 3.216, 2.526], [3.968, 5.262, 5.779], [10.404, 5.424, 0.239], [10.484, 9.345, 8.968], [5.96, 0.117, 3.943], [4.959, 4.003, 8.942], [11.052, 0.849, 7.212], [2.722, 9.47, 9.185], [8.404, 6.336, 3.244], [6.641, 7.992, 8.397], [8.568, 0.899, 0.498], [2.284, 5.39, 10.809], [3.388, 9.676, 0.474], [4.125, 8.036, 7.3], [2.969, 1.784, 7.214], [7.25, 3.758, 8.001], [11.001, 3.407, 5.951], [3.737, 10.15, 3.087], [1.984, 9.804, 6.223], [9.587, 8.038, 0.789], [1.875, 3.239, 1.568], [6.932, 4.653, 10.505], [9.11, 1.116, 3.312], [6.712, 2.004, 9.893], [9.507, 0.65, 9.26], [3.57, 0.827, 4.953], [6.662, 8.134, 4.044], [0.855, 1.606, 9.552], [4.258, 1.59, 2.483]], "Si": [[10.667, 1.583, 8.608], [4.386, 0.438, 3.547], [6.566, 10.826, 6.957], [3.227, 4.763, 4.48], [5.72, 8.0, 7.071], [0.631, 9.297, 5.298], [0.544, 2.902, 2.508], [4.166, 9.164, 1.891], [9.867, 10.77, 3.335], [3.77, 10.332, 10.127], [0.005, 7.879, 8.703], [10.744, 6.935, 0.536], [6.187, 5.896, 0.072], [6.523, 3.514, 9.38], [4.28, 1.505, 6.277], [9.844, 6.401, 6.526], [9.596, 3.473, 6.791]], "Y": [[2.605, 7.414, 11.046], [9.547, 10.391, 7.203], [0.658, 3.841, 10.798], [1.222, 1.659, 5.462], [9.973, 10.195, 0.01], [7.639, 8.003, 1.967], [7.367, 2.064, 4.499], [5.771, 4.554, 6.625]]}}, "structure_relaxed_by_dft": {"cubic_cell_side_angstrom": 11.093, "positions_angstrom": {"Al": [[8.936, 2.037, 1.744], [1.833, 7.274, 3.031], [7.767, 0.642, 9.981], [7.401, 4.873, 2.812], [0.625, 4.704, 4.821], [2.555, 1.82, 8.954], [3.649, 3.146, 1.937], [7.0, 9.813, 4.439]], "Ge": [[3.74, 4.447, 10.213], [2.593, 8.797, 7.522], [6.647, 8.782, 9.922], [7.429, 6.669, 4.784]], "O": [[7.416, 10.769, 8.269], [2.47, 3.47, 9.397], [0.028, 6.13, 5.632], [0.91, 7.126, 1.536], [4.422, 3.593, 0.459], [11.065, 4.175, 3.286], [5.128, 0.403, 7.129], [1.485, 7.561, 8.015], [2.087, 5.838, 3.963], [5.698, 9.036, 1.578], [4.657, 6.154, 10.572], [3.538, 0.775, 9.908], [5.229, 9.78, 9.759], [6.202, 6.697, 6.232], [10.538, 2.627, 1.276], [9.011, 4.998, 6.637], [0.426, 7.533, 10.272], [6.123, 9.34, 6.248], [10.066, 6.805, 8.094], [6.935, 7.344, 10.9], [5.372, 2.521, 5.74], [8.533, 9.722, 3.474], [4.097, 4.232, 3.224], [8.602, 2.394, 6.119], [7.659, 11.031, 5.737], [6.426, 5.803, 1.666], [10.739, 8.742, 6.426], [7.806, 9.896, 10.566], [2.132, 3.621, 4.957], [10.106, 3.113, 8.35], [10.805, 10.6, 4.74], [6.883, 4.878, 4.557], [1.151, 8.48, 4.038], [0.829, 1.61, 3.394], [8.682, 7.376, 5.816], [10.639, 10.437, 1.994], [3.319, 7.743, 2.1], [7.814, 3.204, 2.508], [3.99, 5.242, 5.774], [10.357, 5.415, 0.24], [10.478, 9.352, 8.944], [5.941, 0.116, 3.929], [4.962, 3.993, 8.9], [11.033, 0.86, 7.197], [2.707, 9.485, 9.16], [8.393, 6.317, 3.23], [6.633, 7.966, 8.383], [8.56, 0.893, 0.5], [2.263, 5.382, 10.774], [3.369, 9.663, 0.476], [4.124, 8.014, 7.292], [2.951, 1.767, 7.207], [7.276, 3.722, 8.004], [10.974, 3.42, 5.945], [3.713, 10.119, 3.086], [1.989, 9.79, 6.196], [9.562, 8.035, 0.802], [1.877, 3.239, 1.556], [6.92, 4.634, 10.486], [9.094, 1.117, 3.309], [6.667, 1.972, 9.885], [9.466, 0.671, 9.223], [3.555, 0.833, 4.936], [6.63, 8.11, 4.029], [0.847, 1.596, 9.55], [4.234, 1.579, 2.456]], "Si": [[10.642, 1.592, 8.595], [4.367, 0.436, 3.531], [6.547, 10.793, 6.948], [3.239, 4.746, 4.476], [5.716, 7.968, 7.055], [0.634, 9.273, 5.286], [0.55, 2.898, 2.496], [4.151, 9.139, 1.885], [9.845, 10.742, 3.333], [3.763, 10.326, 10.113], [0.011, 7.877, 8.687], [10.711, 6.925, 0.544], [6.17, 5.883, 0.071], [6.515, 3.486, 9.371], [4.261, 1.481, 6.275], [9.823, 6.417, 6.509], [9.563, 3.488, 6.786]], "Y": [[2.592, 7.404, 11.012], [9.525, 10.383, 7.177], [0.635, 3.845, 10.757], [1.211, 1.662, 5.453], [9.978, 10.184, 0.01], [7.627, 7.994, 1.96], [7.353, 2.067, 4.487], [5.793, 4.527, 6.626]]}}, "run_times": ["melt and quench on the learned potential PET-MAD-S 1.6 (with VASP's single points, to correct its pressure), 6 runs (98 to 103 atoms): 3,943 to 10,395 s each on 4 vCPUs (AMD EPYC, Intel Xeon).", "r²SCAN+rVV10 relaxation in VASP, 6 runs (98 to 103 atoms): 509 to 1,114 s each on 16 vCPUs (AMD EPYC, Intel Xeon).", "r²SCAN response to a field in VASP, 4 runs (98 to 103 atoms): 2,013 to 3,446 s each on 16 vCPUs (AMD EPYC).", "r²SCAN+rVV10 force constants in VASP, 4 runs (98 to 103 atoms): 958 to 1,569 s each on 16 vCPUs (AMD EPYC, Intel Xeon).", "r²SCAN+rVV10 elastic constants in VASP, 6 runs (98 to 103 atoms): 1,309 to 3,438 s each on 16 vCPUs (AMD EPYC, Intel Xeon).", "HSE06 levels in VASP, 4 runs (98 to 103 atoms): 215 to 365 s each on 16 vCPUs (AMD EPYC).", "r²SCAN optical spectrum in VASP, 4 runs (98 to 103 atoms): 585 to 1,082 s each on 16 vCPUs (AMD EPYC, Intel Xeon)."]}